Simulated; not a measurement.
{"formula": "Hf6MnGe2", "space_group": "P-62m", "property": "magnetocrystalline anisotropy and orbital moments", "method": {"name": "r²SCAN with spin–orbit coupling, in the projected form, by second variation, summed by tetrahedra", "program": "dft", "known_error": "On 20 ferromagnetic metals in our tests, given their measured structures and orders, it had the measured easy direction for 16 and the anisotropy constant within a factor of two for 10, but another order can reverse its sign. r²SCAN has no unique form for spins that can tilt. On 60 random magnets with small cells, in the DFT code but with smearing, older PAW data and coarser k-meshes, the spin–orbit part in its multicollinear form, which we trust less, differed from the projected form's by a median of 21%, and had the other sign for 6. In the projected form, second variation came within 10% of self-consistent runs for 56 of the 58 of those that had both."}, "notes": ["With so heavy an element, second variation can be a third off a self-consistent result.", "The anisotropy is for 0 K, and includes the dipolar energy. We haven't tested the orbital moments against measurements.", "An element's sites are numbered as they come in the structure.", "The remaining notes are on the crystal's structure and ground state.", "r²SCAN can give a metal moments that are too large, or that the real one lacks, and can choose the wrong order."], "values": {"anisotropy_constant_MJ_per_m3": -1.26, "anisotropy_energy_meV_per_magnetic_atom": -1.4, "easy_plane_at_right_angles_to": "c", "direction_is_clear_of_the_k_point_error": true, "spin_magnetisation_T": 0.17, "orbital_moments_μB": {"spins along c": {"Hf1": 0.0, "Hf2": -0.01, "Mn": -0.04}, "spins along a": {"Hf1": -0.012, "Hf2": -0.002, "Mn": -0.049}}}, "structure": {"cell": {"a": 7.382, "c": 3.688}, "sites": [["Hf", "3f", 0.4056, 0, 0], ["Hf", "3g", 0.7508, 0, 0.5], ["Mn", "1a", 0, 0, 0], ["Ge", "2d", "1/3", "2/3", 0.5]], "relaxed_in": "r²SCAN", "starting_structure": "a calculated one from the Alexandria database"}, "ground_state": {"method": "r²SCAN", "program": "dft", "energy_above_hull_meV_per_atom": 63, "magnetic_order": "ferromagnetic"}, "notes_on_the_results": {"notes": ["Spin–orbit coupling is added to the collinear state by second variation. In r²SCAN the spin moments within atomic spheres are Hf1 0.03, Mn 2.54 μB.", "The spins lie in the plane at right angles to c. Along c they cost 1.37 meV per magnetic atom more, so K = −1.26 MJ/m³, to within about 0.15 from the k-points and how they are summed.", "In meV per magnetic atom, the energy along a less that along c is made of −1.05 from spin–orbit coupling in second variation with smearing, −0.33 from removing the smearing and +0.01 from the dipolar fields between the atoms (without a sample's shape). Half the change in each element's spin–orbit energy is Hf −1.09, Mn +0.15, Ge −0.12. That splits what two elements cause together equally between them, and would add up to the first part if second order were exact.", "Orbital moments are means over a site's atoms, projected on orthogonalised (Löwdin) atomic orbitals, in second variation, and positive where parallel to the atom's spin.", "The anisotropy field 2|K|/M would be 18.4 T, but no field, magnetic hardness or energy product is given as a value where μ₀M is under 0.2 T.", "The dipolar part is summed over the spin density of the run without spin–orbit coupling. It leaves out each atom's field on itself, taking an atom to be all the points that lie nearest to it.", "In its projected form, r²SCAN sees the spin density only along the direction that is being tested, so a tilt of the spins away from that direction has no exchange field.", "The finest k-mesh has 6,750 points. The directions' energies are summed on it by tetrahedra, which have no smearing but converge more slowly with the k-mesh. The density, the spin and orbital moments and the elements' shares have a Gaussian smearing of 0.1 eV. The PAW data and the cutoff, of 528 eV, are the defaults of the DFT code."]}, "run_times": {"this_property": ["r²SCAN single point (9 atoms, 250 k-points, spin-polarised): 55 s on 4 vCPUs (Intel Xeon).", "NumPy and SciPy, dipolar sum over the spin density: 8 s on 4 vCPUs (Intel Xeon).", "r²SCAN single point with force-theorem magnetic anisotropy, continued from the converged state, 2 runs (9 atoms, 250 k-points, spin-polarised): 6.8 min (2,000-point k-mesh for the non-self-consistent bands) and 15 min (6,750-point k-mesh for the non-self-consistent bands) on 4 vCPUs (Intel Xeon).", "Together these used 90 vCPU-minutes."]}}